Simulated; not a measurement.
{"formula": "C15H23AlSi", "space_group": "P-1", "property": "effective masses", "method": {"name": "r²SCAN+rVV10 without spin–orbit coupling or phonons, as the bare bands' conductivity masses, averaged over each edge's carriers at 300 K", "program": "The DFT code and BoltzTraP2 26.3.1"}, "notes": ["A carrier's mass is the harmonic mean over directions.", "The distance to the next band is the least at one k-point, among the states within 0.1 eV of the edge.", "Coordinates of k are in the reciprocal axes of the conventional cell.", "The remaining notes are on the crystal's structure and ground state.", "In a crystal of molecules, the gap in r²SCAN+rVV10 was typically 35 to 45% narrower than by G₀W₀ in our tests."], "caution": "Some of these results are doubtful; see the notes after them.", "structure": {"cell": {"a": 9.07, "b": 9.282, "c": 10.426, "alpha": 94.96, "beta": 101.47, "gamma": 118.96}, "sites": [["Al", "2i", 0.119, 0.0616, 0.1159], ["Si", "2i", 0.1273, 0.3795, 0.3378], ["C", "2i", 0.0562, 0.5776, 0.709], ["C", "2i", 0.0873, 0.2404, 0.4622], ["C", "2i", 0.1461, 0.2808, 0.1832], ["C", "2i", 0.1491, 0.1294, 0.9301], ["C", "2i", 0.1856, 0.3707, 0.0865], ["C", "2i", 0.2103, 0.3053, 0.9643], ["C", "2i", 0.2109, 0.0793, 0.8318], ["C", "2i", 0.2729, 0.9626, 0.3348], ["C", "2i", 0.2493, 0.8255, 0.1088], ["C", "2i", 0.2837, 0.9874, 0.1928], ["C", "2i", 0.3093, 0.4161, 0.8916], ["C", "2i", 0.3148, 0.1915, 0.7629], ["C", "2i", 0.3338, 0.5877, 0.4176], ["C", "2i", 0.36, 0.3592, 0.7907], ["C", "2i", 0.4689, 0.1288, 0.2003], ["H", "2i", 0.022, 0.4788, 0.7669], ["H", "2i", 0.0369, 0.8794, 0.5737], ["H", "2i", 0.0836, 0.5352, 0.6203], ["H", "2i", 0.0867, 0.3025, 0.5558], ["H", "2i", 0.1427, 0.863, 0.3358], ["H", "2i", 0.1217, 0.7172, 0.1041], ["H", "2i", 0.1777, 0.6887, 0.7701], ["H", "2i", 0.191, 0.2107, 0.4871], ["H", "2i", 0.1739, 0.9481, 0.8067], ["H", "2i", 0.2111, 0.4998, 0.096], ["H", "2i", 0.3046, 0.0782, 0.4003], ["H", "2i", 0.2536, 0.8362, 0.0057], ["H", "2i", 0.3181, 0.6548, 0.5005], ["H", "2i", 0.3676, 0.9271, 0.3806], ["H", "2i", 0.352, 0.5487, 0.9179], ["H", "2i", 0.3504, 0.7965, 0.1522], ["H", "2i", 0.3576, 0.1473, 0.6863], ["H", "2i", 0.3652, 0.6678, 0.3445], ["H", "2i", 0.4387, 0.4468, 0.736], ["H", "2i", 0.4466, 0.5742, 0.4568], ["H", "2i", 0.4342, 0.9019, 0.7494], ["H", "2i", 0.5022, 0.2502, 0.2576], ["H", "2i", 0.4867, 0.1454, 0.1007]], "relaxed_in": "r²SCAN+rVV10", "starting_structure": "a measured one from the Crystallography Open Database"}, "values": {"electron_mass_mₑ": 4.5, "electron_masses_by_direction_mₑ": {"at 8° from [110]": 1.9, "at 8° from [1−10]": 8.9, "at 6° from the normal to the ab plane": 35}, "electron_density_of_states_mass_mₑ": 4.6, "effective_density_of_conduction_states_at_300_K_per_cm3": 2.5e+20, "conduction_bottom_at": "zone-boundary point k = (0.5, 0, −0.5)", "distance_to_the_next_conduction_band_eV": 0.23, "hole_mass_mₑ": 4.3, "hole_masses_by_direction_mₑ": {"at 14° from [1−10]": 2.1, "at 9° from [111]": 7.0, "at 7° from [11−1]": 12}, "hole_density_of_states_mass_mₑ": 5.1, "effective_density_of_valence_states_at_300_K_per_cm3": 2.9e+20, "valence_top_at": "zone-boundary point k = (0, 0, 0.5)", "distance_to_the_next_valence_band_eV": 0.06}, "ground_state": {"method": "r²SCAN+rVV10", "program": "dft", "energy_above_hull_meV_per_atom": 120, "magnetic_order": "none"}, "notes_on_the_results": {"notes": ["HSE06 puts the valence top near k = (0.13, 0.1, 0.35), so the holes' masses may differ from these.", "The remaining notes are on the crystal's structure and ground state.", "Its volume ends 6% smaller than in the measured structure from which it began. The calculation leaves out thermal and zero-point expansion."], "on_the_method": {"known_error": "We have no test on crystals of molecules or on bands as narrow as its electrons' and holes', whose masses depend strongly on the functional, and whose real carriers often hop as small polarons."}}, "run_times": {"this_property": ["r²SCAN+rVV10 single point with band energies, 6 runs (80 atoms, 18 k-points): from 7 s (bands at 1 k-point) to 66 s (bands at 320 k-points) on 16 vCPUs, summing to 3.2 min.", "BoltzTraP2, band interpolation and Boltzmann transport (80 atoms, 5 bands, 417 irreducible k-points): 4 s on 4 vCPUs (Intel Xeon).", "Together these used 51 vCPU-minutes."]}}